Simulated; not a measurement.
{"film": "amorphous In–Zn oxide (In:Zn = 1:1)", "defect": "one H in an oxygen vacancy", "method": "Plane-wave PAW DFT in VASP 6.6.1, with the potentials In_d, Ga_d_GW, Zn, O and H, at 450 eV, in a periodic amorphous cell of about 72 metal atoms, made self-consistent at the one k-point (¼, ¼, ¼). Each run begins with a rough one in PBEsol, which in a charged cell gives a BRMIX warning, as it starts from neutral atoms. Every run is a single point at a structure that r²SCAN relaxed in our DFT code, in a cell that a learned potential had quenched. A defect's structure is a minimum from a search about one site. It needn't be the lowest there, nor its charge the stable one. The cell has one defect for about 100 O, and a uniform background cancels any charge. Its O are matched to the perfect film's by the least movement, which also names any vacant site, and a distance from the defect is from the nearest of that site and its H. r²SCAN and LAK are meta-GGAs, and HSE06 is a screened hybrid. A shift is a core electron's binding energy, as XPS sees it, less its element's mean in the perfect cell. An initial-state shift has no hole, and is that of the depth of r²SCAN's 1s level, for the metals too. A shift with the hole comes from the cost in total energy of taking an electron from one atom's O 1s, In 3d, Ga 2p or Zn 2p shell and out of the cell, while the valence electrons relax, without spin, and the atoms and the other core electrons are held. That cost less the 1s level's depth is set against its mean over eight O, or two atoms of that metal, drawn at random from the perfect cell, and the difference is added to the initial-state shift. A defect's cell is aligned with the perfect one on the levels of the half of the atoms that lie furthest from the defect. The atoms described are any hydroxyl's O, the nearest metal to any H on metal and, where electrons are trapped, the nearby metal or pair of metals whose spheres gain most s electrons in r²SCAN. Beside an H, those must also match the metals that hold the electrons in our DFT code. If that leaves no O or no metal, the most changed one is added, which is that within 4 Å whose 1s level the defect moves most, up or down. In, Ga and Zn count as bonded to O within 2.65, 2.35 and 2.5 Å, and to H within 2.45, 2.2 and 2.25, and H to O within 1.3.", "film's_making": "The film is modelled by 7 cubic, periodic and stoichiometric cells of 162 atoms, with no surface and no hydrogen of their own. A learned potential cooled each from a melt, at 10 K/ps from 1,900 to 700 K, at no pressure. 5 more of this film's cells were dropped for beginning to crystallise. r²SCAN relaxed the cells to zero pressure, though a cube keeps a shear stress of about 1 GPa, and aged them: it put a vacancy (neutral, and +2) or a proton at each O, or a hydride beside each metal atom, relaxed, undid that and relaxed again, and kept any form that was over 0.04 eV lower with no O–O or metal–metal bond. A wider search can still find lower ones. A sputtered or ALD film isn't made so, and its structure may differ.", "known_errors": "An initial-state shift can have the wrong sign beside a defect: in our first 450 or so defects, r²SCAN's hole added 0.4 to 1.0 eV at a hydroxyl, and took 0.3 to 1.0 eV from a metal with trapped electrons, 0.2 ± 0.1 from a hydride's metal and 0.1 ± 0.2 from an O beside a vacancy. Beside a charged defect that was alone, with no free carriers, the shifts would be roughly 0.2 eV higher for each positive charge and lower for each negative one, which can be 100% of them, and that isn't added. The few drawn atoms leave the zero of the shifts with a hole unsure by about 0.04 eV, or 8% of a shift of 0.5 eV. In five defects' cells, a cutoff of 600 eV or four k-points moved r²SCAN's shifts by at most 0.01 eV, or 2% of their mean size. Between gases, such shifts were within about 5% of those of PySCF with all electrons, though each metal had only two or three gases. No larger cell was tried, and no second code has repeated a film.", "lab_check": "Against hydroxyls' measured O 1s shifts in eight crystalline hydroxides and oxyhydroxides, r²SCAN's were 14% (0.16 eV) off on average, mostly too small, which passes our bar of 25%. LAK's and HSE06's were 12% off. In amorphous InGaZnO₄, ZnGa₂O₄ and ZnAl₂O₄, seven separations of O 1s from a metal's line, less the same in that metal's own oxide, were 92% (0.23 eV) off in r²SCAN, which misses that bar, though the sources themselves scatter by 0.1 to 0.3 eV. The shifts of metal–metal bonds in GaSe and InSe had the right sign and were 33% too small, but are too few for a test. No shift at a vacancy or a hydride was checked.", "series": "XPS shifts: single H atoms in oxygen vacancies in amorphous In–Zn oxide (In:Zn = 1:1)", "cell": {"name": "cell 6, site 82", "atoms_with_no_defect": "In36 Zn36 O90", "side_Å": 12.78, "film's_density_g/cm³": 6.32}, "charge": "+1", "hydrogen_is": "H on metal", "metals_about_the_vacant_site_in_the_perfect_film": "In3", "atoms_within_4_Å_of_the_defect_or_described_below,_by_their_numbers_in_this_cell,_xyz_in_Å": "the vacant site: 0.57 -0.06 -0.43; H 161: 0.00 0.00 0.00; In 1: -0.52 1.10 -1.50; In 33: 0.50 -0.40 1.85; O 160: 1.60 1.24 -1.81; In 28: 1.96 -0.71 -2.53; Zn 51: -2.58 -0.10 0.66; O 149: -1.49 -1.18 1.95; O 100: -0.05 -0.43 -3.12; O 82: 0.09 1.65 2.43; O 145: 1.61 -2.15 1.36; O 142: -2.64 0.54 -1.25; O 143: -1.05 2.85 -0.25; O 157: 3.27 -1.58 -1.07; Zn 67: 3.34 -1.24 0.84; O 92: 2.66 0.31 2.12; Zn 71: -1.49 2.49 1.74; O 89: -2.05 -2.29 -1.72; O 112: 2.26 3.06 0.34; Zn 50: 1.11 -3.74 0.40; O 116: -3.19 1.67 1.26; Zn 46: -2.33 -2.90 1.22; In 2: 3.42 1.97 -2.20; O 122: -0.96 2.17 -3.30", "about_this_form": ["The film doesn't go back once this defect is undone, so its changes include a lasting rearrangement."], "atoms": [{"line": "O 1s of atom 122", "is": "the most changed O within 4 Å", "neighbours_(and_how_many_O_each_metal_has)": "Zn at 2.01 Å (4 O), Zn at 2.04 Å (4 O), In at 2.13 Å (5 O), In at 2.15 Å (5 O)", "from_the_defect_Å": 3.94, "in_the_perfect_film": "Zn at 1.95 Å (4 O), Zn at 2.04 Å (4 O), In at 2.12 Å (6 O), In at 2.18 Å (6 O)", "moved_from_there_Å": 0.25, "initial-state_shift_in_r²SCAN_eV": -0.23, "of_which_the_change_from_the_perfect_film_eV": 0.32, "shift_with_the_hole_eV": {"r²SCAN": -0.2, "LAK": -0.2, "HSE06": -0.21}}, {"line": "In 3d of atom 1", "is": "the nearest metal to an H on metal", "neighbours": "O at 2.13, 2.15, 2.21, 2.22 and 2.28 Å; H at 1.93 Å; nearest metal Zn at 3.13 Å", "from_the_defect_Å": 1.92, "in_the_perfect_film": "O at 2.12, 2.12, 2.20, 2.22, 2.24 and 2.30 Å; nearest metal Zn at 3.08 Å", "moved_from_there_Å": 0.23, "initial-state_shift_in_r²SCAN_eV": 0.05, "of_which_the_change_from_the_perfect_film_eV": 0.18, "shift_with_the_hole_eV": {"r²SCAN": -0.12, "LAK": -0.12, "HSE06": -0.12}}], "other_atoms_within_4_Å": {"columns": "the atom (and its neighbours), its distance from the defect in Å, its initial-state shift in r²SCAN, and the change in that from the perfect film, in eV", "rows": ["In 33 (5 O and 1 H, was 6 O) 1.96 0.07 0.24", "O 160 (In3, was In4) 2.16 -0.10 -0.08", "In 28 (5 O) 2.60 0.15 -0.19", "Zn 51 (4 O) 2.66 0.12 -0.12", "O 149 (InZn3) 2.72 0.36 -0.14", "O 100 (In3Zn) 2.79 0.11 -0.03", "O 82 (In2Zn2) 2.94 0.10 0.03", "O 145 (InZn3) 2.94 0.26 -0.02", "O 142 (In3Zn) 2.97 -0.01 -0.09", "O 143 (In3Zn) 3.05 0.17 -0.12", "O 157 (In3Zn) 3.16 0.16 -0.29", "Zn 67 (4 O) 3.27 -0.01 -0.07", "O 92 (In3Zn2) 3.31 -0.04 0.10", "Zn 71 (4 O) 3.38 0.13 0.04", "O 89 (In2Zn) 3.52 -0.38 -0.18", "O 112 (In2Zn) 3.63 0.19 0.12", "Zn 50 (4 O) 3.81 0.13 -0.22", "O 116 (In2Zn2) 3.81 0.16 -0.03", "Zn 46 (4 O) 3.92 0.13 -0.31", "In 2 (4 O) 3.92 0.44 -0.04"]}, "initial-state_shifts_in_r²SCAN_of_the_cell's_89_O": {"mean_change_from_the_perfect_film_of_the_13_within_4_Å_eV": -0.03, "greatest_eV": {"here": 0.66, "at_the_same_sites_in_the_perfect_film": 0.5}, "number_over_+0.8_eV": {"here": 0, "at_the_same_sites_in_the_perfect_film": 0}}, "rough_addition_to_the_shifts_beside_the_defect_if_it_were_alone,_with_no_background_or_free_carriers,_as_a_point_charge_in_the_film's_calculated_static_permittivity_eV": 0.18, "mean_seconds_for_one_hole_on_16_vCPUs,_with_the_last_two_starting_from_r²SCAN's_orbitals": {"the start in PBEsol": 216, "r²SCAN": 376, "LAK": 396, "HSE06": 1882}, "run_times": ["r²SCAN ground state, with core levels and field gradients, in VASP, 2 runs (162 atoms): 517 to 667 s each on 16 vCPUs (Intel Xeon).", "single points with a core hole in r²SCAN, then LAK, then HSE06, in VASP, 2 runs (162 atoms): 2,871 s each on 16 vCPUs (Intel Xeon).", "LAK ground state, with core levels and field gradients, in VASP (162 atoms): 802 s on 16 vCPUs (AMD EPYC).", "HSE06 ground state, with core levels and field gradients, in VASP (162 atoms): 2,184 s on 16 vCPUs (Intel Xeon)."]}